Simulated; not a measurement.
{"formula": "TaPd3", "space_group": "I4/mmm", "property": "relaxed structure and ground state", "method": {"name": "r²SCAN+rVV10", "program": "dft", "spin_orbit_shift_from": {"band gap": "r²SCAN+rVV10+SOC", "formation energy": "r²SCAN+rVV10+SOC"}, "in_general": "The crystal is relaxed with density functional theory in a plane-wave PAW code, using r²SCAN+rVV10, with spin. That is r²SCAN, a meta-GGA functional, with the nonlocal rVV10 term for dispersion forces. DFT starts from a learned potential's guess (PET-MAD or PET-OMat) where that lies near the starting structure, and from the starting structure too where the guess goes far. A few collinear magnetic orders are tried wherever a moment survives, and the relaxation keeps the starting symmetry unless such an order lowers it. All this is at 0 K, for perfectly ordered crystals, without zero-point energy, spin–orbit coupling or a Hubbard U."}, "values": {"volume_Å3_per_atom": 15.02, "density_g_per_cm3": 13.83, "formation_energy_eV_per_atom": -0.494, "cohesive_energy_eV_per_atom": 5.91, "band_gap_eV": 0.0, "formation_energy_with_spin_orbit_eV_per_atom": -0.495, "band_gap_with_spin_orbit_eV": 0.0, "magnetic_order": "none"}, "structure": {"cell": {"a": 3.881, "c": 7.978}, "sites": [["Ta", "2a", 0, 0, 0], ["Pd", "2b", 0, 0, 0.5], ["Pd", "4d", 0, 0.5, 0.25]], "relaxed_in": "r²SCAN+rVV10", "starting_structure": "a measured one from the Crystallography Open Database", "before_relaxation": {"space_group": "I4/mmm", "cell": {"a": 3.88, "c": 7.978}, "sites": [["Ta", "2a", 0, 0, 0], ["Pd", "2b", 0, 0, 0.5], ["Pd", "4d", 0, 0.5, 0.25]]}}, "measured": ["Measured at an unlisted temperature: a = 3.880 Å and c = 7.978 Å (Transactions of the Metallurgical Society of AIME 227, 1028, 1963; COD 1523443). The relaxed volume is 0.1% larger."], "notes_on_the_results": {"notes": ["Relaxed TaPd₃: space group I4/mmm, 4 atoms in the primitive cell, 15.02 Å³ per atom, 13.83 g/cm³", "Neighbours: Ta has 12 Pd (4 at 2.74 and 8 at 2.78 Å) [cuboctahedron]. Pd1 has 4 Ta at 2.74 Å and 8 Pd at 2.78 Å [cuboctahedron]. Pd2 has 8 Pd (4 at 2.74 and 4 at 2.78 Å) and 4 Ta at 2.78 Å [cuboctahedron]. The shortest Ta–Ta distance is 3.88 Å.", "Formation energy: −0.494 eV per atom, from bcc Ta (space group Im-3m) and fcc Pd (space group Fm-3m, ferromagnetic in r²SCAN+rVV10, unlike the real metal; the moments lower it by about 10 meV per atom).", "Magnetism: no moments. No lower state came from starting with parallel or opposed spins.", "Band gap (r²SCAN+rVV10): none, so it is a metal. The density of states at the Fermi level, averaged over about 0.1 eV, is 0.33 per eV per atom.", "In r²SCAN+rVV10 it is a metal with spin–orbit coupling and without it. The coupling lowers the density of states at the Fermi level by 0.01 per eV per atom, to 0.32.", "In r²SCAN+rVV10 the coupling lowers the formation energy by 0.001 eV per atom, to −0.495."]}, "run_times": {"this_calculation": ["r²SCAN+rVV10 single point, 7 runs: from 4 s (4 atoms, 600 k-points, light settings) to 10 s (8 atoms, 300 k-points, spin-polarised, light settings) on 4 vCPUs (AMD EPYC), summing to 45 s.", "r²SCAN+rVV10 single point (8 atoms, 300 k-points, spin-polarised, light settings): 9 s on 16 vCPUs (AMD EPYC).", "r²SCAN+rVV10 relaxation (4 atoms, 600 k-points, 5 steps): 6 s on 4 vCPUs (AMD EPYC).", "r²SCAN+rVV10 relaxation (4 atoms, 3,456 k-points, 4 steps): 23 s on 16 vCPUs (Intel Xeon).", "r²SCAN+rVV10 single point with band energies (4 atoms, 800 k-points, bands at 301 k-points): 10 s on 4 vCPUs (AMD EPYC).", "r²SCAN+rVV10 single point with density of states (4 atoms, 15×15×15 k-mesh): 11 s on 4 vCPUs (AMD EPYC).", "r²SCAN+rVV10+SOC single point with density of states (4 atoms, 15×15×15 k-mesh): 9 s on 16 vCPUs (AMD EPYC).", "Together these used 16 vCPU-minutes."]}}